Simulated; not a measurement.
{"formula": "Zn5Ga7", "space_group": "C2/m", "property": "relaxed structure and formation energy", "method": {"name": "r²SCAN", "program": "dft", "known_error": "On alloys and other crystals with few anions or none in our tests, it missed measured formation enthalpies by 0.05 eV per atom and volumes by 1.5% on average. Its competing phases and elements may have used any of our builds. Put on one zero, their energies agreed within 0.13 meV per atom in nine of ten, but about one magnetic run in fifty ended in another state."}, "notes": ["The hull is built from a list of measured and predicted phases of these elements, in the same method. Most of those were relaxed by a learned potential and then loosely by DFT, which in a few left the potential's cell as it was.", "The states at the Fermi level are averaged over about 0.1 eV.", "A label such as Zn1 counts that element's sites, in the structure's order.", "The formation energy is relative to hcp Zn and α-Ga."], "caution": "Some of these results are doubtful; see the notes after them.", "values": {"formation_energy_eV_per_atom": 0.1, "energy_above_hull_meV_per_atom": 100, "cohesive_energy_eV_per_atom": 2.17, "band_gap_eV": 0.0, "states_at_fermi_level_per_eV_per_atom": 0.31, "unenhanced_sommerfeld_coefficient_mJ_per_K2_per_mol_of_atoms": 0.74, "density_g_per_cm3": 6.54, "volume_Å3_per_atom": 17.26, "magnetic_order": "none", "dimensions_of_bonding": 3, "is_polar": false, "nearest_neighbours_Å": {"Zn–Ga": 2.56, "Ga–Ga": 2.57, "Zn–Zn": 2.67}, "neighbours": {"Zn1": "6 Zn (2 at 2.67 and 4 at 2.85 Å) and 4 Ga at 2.71 Å", "Zn2": "7 Ga (1 at 2.56, 4 at 2.70 and 2 at 2.73 Å) and 2 Zn at 2.67 Å", "Zn3": "5 Ga (2 at 2.67, 1 at 2.76 and 2 at 2.79 Å) and 6 Zn (2 at 2.67, 2 at 2.85 and 2 at 2.91 Å)", "Ga1": "4 Ga (2 at 2.67 and 2 at 3.19 Å) and 4 Zn at 2.73 Å", "Ga2": "3 Zn (1 at 2.56 and 2 at 2.67 Å) and 3 Ga (1 at 2.57 and 2 at 2.67 Å)", "Ga3": "6 Ga (5 at 2.57 to 2.68 and 1 at 3.19 Å) and 2 Zn at 2.70 Å", "Ga4": "2 Ga at 2.67 Å and 7 Zn at 2.70 to 2.79 Å"}, "lowest_mixture_of_other_formulas": [{"formula": "Ga", "share_of_atoms": 0.583}, {"formula": "Zn", "share_of_atoms": 0.417}], "energy_above_that_mixture_meV_per_atom": 100}, "structure": {"cell": {"a": 12.637, "b": 2.669, "c": 12.277, "beta": 90.62}, "sites": [["Zn", "2a", 0, 0, 0], ["Zn", "4i", 0.0718, 0, 0.6802], ["Zn", "4i", 0.3156, 0, 0.9198], ["Ga", "2d", 0, 0.5, 0.5], ["Ga", "4i", 0.1206, 0, 0.2559], ["Ga", "4i", 0.2634, 0, 0.4063], ["Ga", "4i", 0.3706, 0, 0.1376]], "relaxed_in": "r²SCAN", "before_relaxation": {"source": "a calculated one from the Alexandria database", "space_group": "C2/m", "cell": {"a": 13.012, "b": 2.907, "c": 11.255, "beta": 92.55}, "sites": [["Zn", "2a", 0, 0, 0], ["Zn", "4i", 0.1435, 0, 0.6471], ["Zn", "4i", 0.3391, 0, 0.8991], ["Ga", "2d", 0, 0.5, 0.5], ["Ga", "4i", 0.0319, 0, 0.243], ["Ga", "4i", 0.1882, 0, 0.4022], ["Ga", "4i", 0.3381, 0, 0.1421]]}}, "notes_on_the_results": {"notes": ["DFT reaches this structure both by itself and after a learned potential has taken the relaxation's first steps. No distortion of lower symmetry was looked for, except any that an order of spins or orbitals brings, so the crystal may be unstable against one.", "The crystal's relaxation moved far from the starting structure.", "Another structure of this formula, one from Alexandria in space group C2/m too but with its atoms arranged differently, lies 10 meV per atom above the crystal.", "No lower state came from starting with parallel spins."]}, "run_times": {"relaxation_and_ground_state": ["The learned potential PET-MAD, first guess at the structure, which DFT may not use (12 atoms): 23 s on 4 vCPUs (AMD EPYC).", "r²SCAN single point, 3 runs (12 atoms): from 10 s (40 k-points, spin-polarised) to 12 s (160 k-points, light settings) on 4 vCPUs (AMD EPYC), summing to 34 s.", "r²SCAN single point, 3 runs (12 atoms): from 6 s (160 k-points, spin-polarised, light settings) to 16 s (432 k-points) on 16 vCPUs, summing to 34 s.", "r²SCAN relaxation, 6 runs (12 atoms): from 10 s (80 k-points, 9 steps) to 31 s (432 k-points, 5 steps) on 16 vCPUs, summing to 2.2 min.", "r²SCAN single point with band energies (12 atoms, 300 k-points, bands at 315 k-points): 41 s on 16 vCPUs (Intel Xeon).", "Together these used 59 vCPU-minutes."]}}